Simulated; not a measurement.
{"formula": "Bi(SeO3)Cl", "space_group": "Pnma", "property": "refractive index and optical absorption", "method": {"name": "r²SCAN by independent particles, moved to HSE06's gap, without excitons, local fields, phonons or spin–orbit coupling", "program": "dft", "known_error": "In our tests on 54 crystals with direct gaps over 1.2 eV, it missed the refractive index measured below the gap by 3% on average, while Abbe numbers were about a quarter too high, and absorption near the edge was often only half the measured."}, "notes": ["Local fields, which are strong in a molecule or a molecular ion, would lower the index most along its bonds, and can halve the birefringence. If p, d or f levels of Bi form a band edge, spin–orbit coupling mixes them, which can brighten a weak or forbidden transition, though not one that parity forbids.", "The onsets share the error of HSE06's gap. In our tests on 56 compounds of Tl, Pb or Bi, HSE06 without spin–orbit coupling missed the measured gap by 0.5 eV on average, and was usually too wide.", "Coordinates of k are in the reciprocal axes of the conventional cell.", "The remaining notes are on the crystal's structure and ground state.", "With spin–orbit coupling a gap in r²SCAN is usually too narrow, so it needn't be nearer the real one than the gap without."], "caution": "Some of these results are doubtful; see the notes after them.", "structure": {"cell": {"a": 11.904, "b": 5.336, "c": 7.006}, "sites": [["Bi", "4c", 0.0497, 0.25, 0.2049], ["Se", "4c", 0.2886, 0.25, 0.5131], ["Cl", "4c", 0.4395, 0.25, 0.8913], ["O", "4c", 0.2302, 0.25, 0.2923], ["O", "8d", 0.1166, 0.5112, 0.976]], "relaxed_in": "r²SCAN", "starting_structure": "a measured one from the Crystallography Open Database"}, "values": {"refractive_index_at_long_wavelengths": 2.05, "electronic_permittivity": 4.19, "refractive_index_at_589_nm": 2.11, "refractive_index_at_589_nm_by_polarisation": {"along a": 2.06, "along b": 2.17, "along c": 2.09}, "birefringence_at_long_wavelengths": 0.1, "birefringence_at_589_nm": 0.114, "abbe_number": 25, "onset_of_direct_absorption_at_1_per_μm_eV": 5.13, "onset_above_band_gap_eV": 0.17, "onset_of_direct_absorption_at_10_per_μm_eV": 5.2, "direct_absorption_at_589_nm_per_μm": 0, "efficiency_of_an_ideal_solar_cell_0.5_μm_thick_by_direct_absorption_percent": 0.0}, "ground_state": {"method": "r²SCAN", "program": "dft", "energy_above_hull_meV_per_atom": 0, "magnetic_order": "none"}, "notes_on_the_results": {"notes": ["Every transition is moved up by 0.76 eV, which makes the least direct gap 5.11 eV, as in HSE06. The band gap in HSE06 is 4.95 eV, and without phonons nothing is absorbed between the two.", "The transition across r²SCAN's least direct gap, at a point near k = (0, 0.29, 0), is weak: its Kane energy 2|p|²/m is 0.08 eV, as a mean over polarisations (0.00 along a, 0.25 along b and 0.00 along c). The first transition at that point whose mean Kane energy is 1 eV or more lies 0.47 eV higher. But absorption is strong just above that gap, so the transition across the least direct gap doesn't describe the edge.", "The polarisations' onsets lie close together: their spread, from where one reaches 1 per μm to where all do, is 0.03 eV.", "Up to 12 eV, the mean ε₂, smoothed by 0.1 eV, has peaks of 7.1 at 6.2 eV and 2.4 at 10.5 eV.", "Spin–orbit coupling, which is left out, narrows the least direct gap by 0.99 eV, and may move the onsets by as much.", "The remaining notes are on the crystal's structure and ground state.", "The crystal's relaxation began in space group Pna2_1 with 24 atoms in the primitive cell, and ended within 0.03 Å of the higher symmetry of space group Pnma.", "Without spin–orbit coupling, a wide gap in r²SCAN of an oxide of Bi is typically within about 10% of the measured edge of absorption."]}, "run_times": {"this_property": ["HSE06 single point with band energies (24 atoms, 18 k-points, bands at 11 k-points): 48 s on 16 vCPUs (AMD EPYC).", "r²SCAN single point with independent-particle optics (24 atoms, 40 k-points, 20-point k-mesh for the optics, 200 bands, k·p interpolation between the k-points): 2.2 min on 4 vCPUs (AMD EPYC).", "r²SCAN single point with independent-particle optics (24 atoms, 40 k-points, 1 k-point for the optics, 47 empty bands): 59 s on 4 vCPUs (AMD EPYC).", "Together these used 25 vCPU-minutes."]}}